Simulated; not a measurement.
{"subject": "InSb with O on 6.25% of the Sb sites (9.0×10²⁰ cm⁻³)", "series": ["Dopants on 6.25% of the Sb sites of InSb (9.0×10²⁰ cm⁻³)", "O on Sb in InSb"], "host": {"name": "InSb", "space_group": "F-43m", "conventional_vectors_ang": {"a": [6.521, 0.0, 0.0], "b": [0.0, 6.521, 0.0], "c": [0.0, 0.0, 6.521]}, "about": "Its lattice was relaxed beforehand in our DFT code, with r²SCAN+rVV10.", "conduction_edge_at": "Γ", "valence_edge_at": "Γ"}, "cell": {"about": "One neutral dopant in a periodic cell with the undoped lattice, so the dopants form an ordered array, all of them substitutional, with no pairs, clusters or compensating defects. It doesn't show whether so much can be dissolved, or how much of it would be active in a real sample. In particular, one neutral dopant can't form a negative DX centre by taking another's electron.", "formula": "In16Sb15O", "nearest_dopants_apart_ang": 11.3, "vectors_ang": [[-6.521, 6.521, 6.521], [6.521, -6.521, 6.521], [6.521, 6.521, -6.521]]}, "structure": {"method": "r²SCAN in VASP 6.6.1 (our patched build), on a k-mesh of 3×3×3, through Γ, with our own optimiser. PBEsol first relaxed 6 starts with no symmetry in a cell of 64 atoms: the dopant on its site, with its neighbours moved out or in, with a bond broken in either of two ways, and shaken. r²SCAN then relaxed the lowest few there, each with the symmetry that it nearly had, and the best once more with no symmetry and a bond stretched. The lowest, and up to three others that might be lower at this concentration, were then relaxed in this cell. A form with less symmetry is taken only if it's lower by about 0.03 eV. In r²SCAN, a dopant whose valence differs from the replaced atom's began with a moment, and unless one is given lost it, or was lower without it. A hybrid's own relaxation, which wasn't run, might trap a carrier that this leaves free.", "site": "Sb site, beside 4 In", "point_group": "-43m", "keeps_the_site's_symmetry": true, "dopant's_move_ang": 0.0, "bonds_ang": ["In 2.342", "In 2.342", "In 2.342", "In 2.342"], "the_replaced_atom's_bonds_ang": ["In 2.824", "In 2.824", "In 2.824", "In 2.824"], "atoms_near_the_dopant_ang": ["O 0.000 0.000 0.000", "In -1.352 -1.352 -1.352", "In 1.352 1.352 -1.352", "In 1.352 -1.352 1.352", "In -1.352 1.352 1.352"]}, "lattice_strain": {"method": "r²SCAN in VASP 6.6.1 (our patched build): the doped cell's stress, less the undoped cell's and corrected for the plane waves' cutoff and the forces left on its atoms, over the host's stiffness. This is the strain that would free the cell, to first order, averaged over the dopant's orientations. It includes the free carriers' own effect. The bands below are at the undoped lattice, and the gap's further change is the undoped host's under this strain, in r²SCAN.", "known_error": "Against measured lattices, for 17 dopants in Si, Ge, diamond, GaAs, GaSb and two oxides, the median error in the strain over the dopants' density was 0.25 Å³, or 9%, with every sign right, which passed our check. In those oxides, Nb's in SrTiO₃ was 1% too large, and Sn's in In₂O₃ 37% too small. It has no layered host.", "mean_linear_strain_percent": -1.257, "linear_strain_over_the_dopants'_density_ang3": -13.94, "gap's_further_change_eV": 0.23}, "bands": {"method": "Each method is a self-consistent run in VASP 6.6.1 (our patched build) on the structure above, with a Gaussian smearing of 0.08 eV and no spin–orbit coupling. Our own script unfolds its orbitals by projecting them on the host's Bloch states. A doped cell's band edge is where most of the weight of the host's edge state has gone, so the dopant's own states may lie in the gap beyond it. Where the dopant splits degenerate states, an edge or valley is the mean of those that fold onto one k-point of the cell. Changes are from the same cell with no dopant, and an edge's own shift is against the mean potential at the cores of the host's atoms beyond the dopant's neighbours. A share on an atom is that of the weight within all the atoms' spheres. Carriers count as free where over half of their orbital (or 35%, if that gives a whole number of them) lies on the host's few states nearest the edge, or nearly all on its nearest dozen, and the edge itself holds some. Two filled orbitals that share one such state evenly count as one. The plane waves reach 430 eV, with the PAW files In_d_GW, O_GW and Sb_GW. Levels are from the doped cell's valence edge, and their ranges are over the k-points that were run. The dopant's own are the states with over a quarter of their weight on it, within the energies that were looked at. For these levels, an edge that isn't well defined is taken as the undoped cell's, aligned by the potential at the cores, or, in a cell with no free carriers or partly filled band, as its lowest empty level, if that is higher.", "known_error": "Which of a dopant's carriers are bound, and its own levels, weren't checked against measurements, and one dopant in a cell can't be a mixture of charge states. Mo on 6.25% of In₂O₃'s In sites has no free electrons here in HSE06, though measured Mo-doped films have 2 to 5×10²⁰ cm⁻³. In our tests on F in ZnO and Al in Si, a cutoff of 620 eV with finer grids moved the meta-GGAs' change of gap, Fermi level and mass by at most 1%. For Al in 54 atoms of Si, a finer k-mesh moved HSE06's by 3%, 1% and under 1%. The array's shape matters. For 147 dopants in two shapes of cell, scaled to one concentration, r²SCAN's change of gap differed by a median of 0.012 eV (28% of it), and for one in ten by over 0.04 eV, or more than its own size. ", "HSE06, a screened hybrid": {"k_mesh": "2×2×2, shifted off Γ", "spin": "It was run without spin.", "outcome": "The dopant mixes so strongly with the host's conduction band that its electrons are neither clearly free nor clearly bound, so they are given no number, Fermi level or mass.", "undoped_gap_eV": 0.32, "conduction_edge": {"note": "It isn't well defined, since the dopant spreads its weight over levels that lie well apart.", "split_between": [{"shift_eV": -1.163, "weight_percent": 54}, {"shift_eV": 1.175, "weight_percent": 40}]}, "valence_edge": {"shift_eV": -0.139, "weight_kept_percent": 79, "on_the_dopant_percent": 1.5}}, "r²SCAN, a meta-GGA": {"k_mesh": "6×6×6, shifted off Γ", "spin": "It was started with a moment, and lost it.", "outcome": "The dopant mixes so strongly with the host's conduction band that its electrons are neither clearly free nor clearly bound, so they are given no number, Fermi level or mass.", "conduction_edge": {"note": "It isn't well defined, since the dopant spreads its weight over levels that lie well apart.", "split_between": [{"shift_eV": -1.088, "weight_percent": 54}, {"shift_eV": 1.126, "weight_percent": 40}]}, "valence_edge": {"shift_eV": -0.148, "weight_kept_percent": 78, "on_the_dopant_percent": 1.8}}, "TASK, a meta-GGA made for band gaps": {"k_mesh": "6×6×6, shifted off Γ", "spin": "It was started with a moment, and lost it.", "outcome": "The dopant mixes so strongly with the host's conduction band that its electrons are neither clearly free nor clearly bound, so they are given no number, Fermi level or mass.", "conduction_edge": {"note": "It isn't well defined, since the dopant spreads its weight over levels that lie well apart.", "split_between": [{"shift_eV": -1.177, "weight_percent": 55}, {"shift_eV": 1.251, "weight_percent": 39}]}, "valence_edge": {"shift_eV": -0.161, "weight_kept_percent": 79, "on_the_dopant_percent": 1.6}}, "LAK, a meta-GGA made for gaps and bonding": {"k_mesh": "6×6×6, shifted off Γ", "spin": "It was started with a moment, and lost it.", "outcome": "The dopant mixes so strongly with the host's conduction band that its electrons are neither clearly free nor clearly bound, so they are given no number, Fermi level or mass.", "conduction_edge": {"note": "It isn't well defined, since the dopant spreads its weight over levels that lie well apart.", "split_between": [{"shift_eV": -1.143, "weight_percent": 52}, {"shift_eV": 1.044, "weight_percent": 41}]}, "valence_edge": {"shift_eV": -0.139, "weight_kept_percent": 78, "on_the_dopant_percent": 1.6}, "impurity_bands_in_the_gap": [{"mean_eV": 0.42, "range_eV": [0.0, 0.6], "filled_percent": 50, "on_the_dopant_percent": 5, "on_its_neighbours_percent": 30, "can_hold_electrons": 2}], "energies_looked_at_eV": [-1.2, 3.8]}}, "run_times": ["PBEsol relaxation of a doped cell in VASP, 6 runs (64 atoms): 207 to 408 s each on 16 vCPUs (AMD EPYC, Intel Xeon).", "r²SCAN relaxation of a doped cell in VASP, 3 runs (64 atoms): 1,335 to 7,554 s each on 32 vCPUs (AMD EPYC, Intel Xeon).", "r²SCAN relaxation of a doped cell in VASP, 2 runs (32 atoms): 438 to 615 s each on 16 vCPUs (AMD EPYC).", "r²SCAN bands of the doped cell in VASP, 2 runs (32 atoms): 1,206 to 1,578 s each on 32 vCPUs (AMD EPYC, Intel Xeon).", "r²SCAN stress of the doped cell in VASP (32 atoms): 2,630 s on 32 vCPUs (Intel Xeon).", "r²SCAN stress of the undoped cell in VASP (32 atoms): 1,314 s on 16 vCPUs (AMD EPYC).", "r²SCAN bands of the undoped cell in VASP (32 atoms): 736 s on 32 vCPUs (AMD EPYC).", "TASK bands of the doped cell in VASP (32 atoms): 1,566 s on 32 vCPUs (Intel Xeon).", "TASK bands of the undoped cell in VASP (32 atoms): 627 s on 32 vCPUs (AMD EPYC).", "LAK bands of the doped cell in VASP (32 atoms): 1,170 s on 32 vCPUs (AMD EPYC).", "LAK bands of the undoped cell in VASP (32 atoms): 859 s on 32 vCPUs (AMD EPYC).", "HSE06 bands of the doped cell in VASP (32 atoms): 1,599 s on 32 vCPUs (AMD EPYC).", "HSE06 bands of the undoped cell in VASP (32 atoms): 1,793 s on 32 vCPUs (AMD EPYC)."]}